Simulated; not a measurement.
{"material": "amorphous Sn₂₉In₂₈Zr₂₅Ga₁₈ oxide", "nominal_atomic_percent": {"Ga": 6.5, "In": 10.11, "O": 63.9, "Sn": 10.47, "Zr": 9.03}, "how_its_cells_were_made": "The learned potential PET-MAD-S 1.6 cooled 6 melts of about 99 atoms (starting temperature 3700 to 4200 K) at 82 to 260 K/ps, with its pressure corrected to DFT's, to 45% of their starting temperature, and then to 300 K in a few ps. VASP, in r²SCAN+rVV10 without spin, then relaxed each glass's atoms and volume at 0 K. Springs kept the hot anions from pairing. So fast a quench leaves more disorder than a real glass has, and the composition may really crystallise or unmix.", "cell": "Number 2 of 6. One cell's values scatter about the glass's.", "atoms_in_the_cell": {"Ga": 6, "In": 10, "O": 64, "Sn": 11, "Zr": 9}, "structure": {"method": "A learned potential's quench, last relaxed in r²SCAN+rVV10 by our DFT code.", "cubic_cell_side_angstrom": 10.826, "positions_angstrom": {"Ga": [[9.82, 8.97, 6.8], [0.86, 0.59, 0.77], [10.62, 9.09, 10.3], [4.69, 8.37, 10.13], [5.05, 9.72, 4.96], [9.93, 3.97, 8.43]], "In": [[6.98, 1.68, 1.21], [4.56, 5.14, 1.14], [10.07, 5.19, 5.27], [6.99, 4.26, 6.46], [4.63, 6.44, 4.32], [9.67, 9.19, 3.51], [5.94, 10.68, 8.71], [6.1, 9.56, 2.22], [9.93, 3.97, 1.17], [1.83, 4.29, 3.1]], "O": [[6.11, 9.99, 6.61], [3.43, 5.61, 2.85], [2.97, 2.69, 3.94], [7.66, 6.55, 9.89], [7.18, 0.35, 10.33], [5.6, 4.58, 4.75], [1.45, 7.52, 2.46], [9.71, 5.51, 7.41], [5.26, 0.53, 1.47], [0.02, 3.45, 6.45], [5.53, 2.53, 3.28], [0.98, 7.51, 9.4], [3.29, 3.44, 8.93], [0.91, 4.05, 8.98], [8.39, 0.58, 7.57], [8.4, 7.62, 7.1], [8.17, 4.67, 4.77], [2.39, 0.43, 2.07], [1.3, 5.37, 4.88], [10.22, 0.12, 2.48], [8.32, 2.53, 2.6], [0.66, 1.3, 4.82], [2.74, 9.74, 7.33], [8.93, 1.72, 5.17], [8.29, 5.22, 1.55], [3.08, 7.49, 5.54], [1.52, 9.43, 4.18], [10.18, 2.13, 8.6], [8.88, 9.76, 5.35], [6.22, 8.62, 8.89], [6.05, 8.22, 0.63], [4.34, 9.02, 3.27], [3.92, 7.37, 8.71], [0.54, 2.43, 1.02], [5.77, 7.92, 5.22], [9.69, 8.93, 8.71], [1.93, 1.55, 7.14], [5.88, 5.88, 7.3], [1.21, 9.49, 0.61], [9.54, 4.93, 10.02], [8.03, 8.73, 2.34], [6.11, 6.05, 2.48], [6.4, 2.2, 5.98], [0.52, 7.79, 6.53], [6.46, 10.64, 4.04], [10.14, 7.26, 4.2], [3.38, 7.92, 0.71], [2.97, 5.45, 10.5], [9.73, 7.63, 0.27], [3.87, 0.42, 5.05], [10.6, 3.73, 3.33], [7.76, 3.73, 8.32], [3.88, 3.83, 6.55], [3.35, 3.26, 1.22], [6.26, 3.65, 1.05], [1.99, 1.3, 10.16], [5.51, 5.23, 10.06], [0.24, 10.41, 6.81], [8.47, 2.65, 10.76], [2.41, 5.71, 7.56], [0.99, 4.98, 1.15], [4.73, 1.32, 8.02], [10.15, 0.05, 10.56], [4.13, 10.13, 9.84]], "Sn": [[1.96, 10.79, 5.66], [3.88, 1.71, 2.36], [3.05, 0.57, 8.65], [6.45, 7.84, 7.1], [1.99, 3.41, 10.54], [7.45, 0.43, 5.7], [8.83, 1.06, 9.52], [1.3, 7.39, 4.59], [2.23, 7.72, 7.62], [4.63, 2.63, 5.17], [10.05, 1.81, 3.49]], "Zr": [[10.34, 1.44, 6.67], [1.95, 3.74, 7.22], [4.22, 5.26, 8.5], [2.58, 9.2, 2.21], [9.39, 6.88, 8.91], [6.96, 4.24, 3.1], [1.66, 6.81, 0.43], [7.81, 7.18, 1.06], [7.41, 4.46, 10.19]]}}, "density": {"method": "The volume that VASP's r²SCAN+rVV10 gave after the learned potential's quench.", "known_error": "It was 4% from the measured density (root mean square) in 45 oxide glasses and dense films.", "g_per_cm3": 6.17}, "thermal_conductivity": {"method": "Calculated by the harmonic theory of Allen and Feldman, in r²SCAN+rVV10 without spin, by our plane-wave PAW DFT code. That relaxed the cell's atoms again at its volume, to 0.003 eV/Å, and found its force constants by perturbation theory, at 500 eV and Γ. They were interpolated to 4×4×4 wavevectors, with the long-ranged forces of the Born charges. A mode's diffusivity sums its couplings to the others by the heat flux, and we gave that sum's delta function a Gaussian's standard deviation of 1.1 meV, which is four spacings of the lower half of the modes. The modes have Bose–Einstein statistics, and the structure is frozen at every temperature. Anharmonicity, the long free paths of sound waves, any electrons' heat and a film's interfaces are left out.", "known_error": "It usually reads low, and it failed its check on films. For about 55 bulk oxide glasses at room temperature, it gave a median 0.8 of the measured value, and 0.65 to 1.1 for eight in ten. About a quarter of those were measured as diffusivities, which we multiplied by our own heat capacities. For 19 oxide and nitride films the median was 0.8 too, but that range was 0.5 to 1.6, and it predicted the changes between one laboratory's films no better than assuming none. In–Zn and In–Ga–Zn oxides read 0.45 to 0.75, and no oxide of Hf or Zr could be checked. Other temperatures are nearly unchecked, and the cold values can be much lower still, as Si₃N₄'s was at 100 K.", "at_300_k_w_per_m_k": 0.869, "along_x_y_and_z_at_300_k_w_per_m_k": [0.886, 0.864, 0.855], "by_temperature_w_per_m_k": {"100 K": 0.445, "150 K": 0.61, "200 K": 0.728, "250 K": 0.811, "300 K": 0.869, "400 K": 0.94, "500 K": 0.979, "600 K": 1.0}}, "dielectric_response": {"method": "Perturbation theory in r²SCAN+rVV10 by our DFT code, on a shifted 2×2×2 mesh, with the ions' part from the harmonic modes at Γ. One soft mode can dominate that part in a cell.", "known_error": "These weren't themselves checked against measurements. In 356 oxide cells both constants were a median 2% above those of a method in VASP, whose static constant erred by about 25% against measured oxides. That one was 1.6 to 1.8 times too high for five of nine films with much La or Zr, and only 0.4 to 0.6 of the four highest measured constants, those of Nb₂O₅, SrTa₂O₆, LaLuO₃ and a bismuth borate.", "electronic_dielectric_constant": 4.32, "static_dielectric_constant": 15.8, "mean_born_charges_e": {"Ga": 3.22, "In": 3.36, "O": -2.22, "Sn": 4.09, "Zr": 4.87}}, "notes_on_the_results": {"remarks": ["1 of the 6 melts showed Bragg peaks at first, and ended amorphous only when cooled again, faster."]}, "run_times": ["r²SCAN+rVV10 relaxation, perturbation theory with a field and Allen–Feldman sums in our DFT code (100 atoms): 573 s on 16 vCPUs (AMD EPYC)."]}